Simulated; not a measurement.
{"formula": "BaNiO2", "space_group": "Cmcm", "property": "self-trapping of a carrier as a small polaron", "of": {"carrier": "electron"}, "method": {"name": "r²SCAN supercell at one k-point, searched from several distortions in PBEsol, with the carrier's self-interaction avoided by taking its energy from an orbital of the distorted, neutral cell and its forces from a run with a twentieth of it, and corrected for the cell's size", "program": "VASP 6.6.1, with our DFT code for the permittivities, and pydefect 0.10.1 for the correction", "known_error": "In 34 cases in oxides and halides, of which only three were free holes, it agreed with measurement on whether a carrier traps itself."}, "caution": "Some of these results are doubtful; see the notes after them.", "values": {"trapping_energy_eV": null}, "structure": {"cell": {"a": 5.707, "b": 9.254, "c": 4.75}, "sites": [["Ba", "4c", 0, 0.3449, 0.25], ["Ni", "4a", 0, 0, 0], ["O", "8g", 0.2192, 0.0795, 0.25]], "relaxed_in": "r²SCAN", "starting_structure": "a calculated one from the Materials Project"}, "ground_state": {"method": "r²SCAN", "program": "our DFT code", "energy_above_hull_meV_per_atom": 0, "magnetic_order": "none"}, "notes_on_the_results": {"notes": ["The supercell has 48 atoms, and its images lie 9.5 Å apart. In that cell, at one mean-value k-point, away from Γ, VASP relaxed two starting distortions with PBEsol, and then with r²SCAN the two lowest that stayed localised. In r²SCAN, at that k-point, the undistorted cell's lowest empty orbital is 70% on Ni and 27% on O, counting only what lies within spheres about the atoms, which would miss much of it if it is s-like. The electron's level is the energy of the lowest empty orbital of the distorted, neutral cell.", "Self-trapping energy: not settled, since from one starting structure its level reached the other band edge, which a semilocal gap puts too near, and the method can't follow it there.", "In the lowest localised structure that was reached in r²SCAN, by a relaxation that didn't finish, the electron gains 0.61 eV over a free one at the conduction-band bottom, and its level lies 1.31 eV below that edge. That energy includes anything that the crystal would gain by the same distortion without the electron. These numbers, and the structure below, are only for information and may be wrong.", "61% of its orbital is on one Ni, with 28% in all on four O nearby. The Ni's 4 bonds to O, of 1.88 Å, lengthen by 0.10 Å.", "These energies already include pydefect's correction for the cell's small size, mostly for the ions' polarisation beyond it. It lowers the electron's energy by 0.33 eV and deepens its level by 0.69 eV, but those parts depend on the supercell. The correction uses a high-frequency permittivity of 4.3 to 6.7 by axis, and a static permittivity of 11 to 74 by axis.", "The remaining notes are on the crystal's structure and ground state.", "At its size, the gap in r²SCAN is typically 20 to 40% too narrow, by our tests, and can be under half the real one."]}, "run_times": {"this_property": ["Our DFT code, r²SCAN single point (8 atoms, 72 k-points): 6 s on 4 vCPUs (AMD EPYC).", "Our DFT code, r²SCAN DFPT Γ-point phonons, permittivity and Born charges with their ground state (8 atoms, 216 k-points, further k-points of its own for the field's response): 41 s on 16 vCPUs (AMD EPYC).", "Our DFT code, r²SCAN DFPT Γ-point phonons with their ground state (8 atoms, 756 k-points): 35 s on 16 vCPUs (AMD EPYC).", "pydefect, finite-size charge corrections, 4 runs: 3 to 4 s each on 4 vCPUs (AMD EPYC), summing to 13 s."]}}